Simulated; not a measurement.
{"what": "The least recoil energy that knocks GeH off a surface, as in sputtering and in the ion step of plasma atomic layer etching", "surface": "Ge(100)-(2×1), with one OH and one H on each dimer, and every OH on the same side of the row", "kick": "It's given to the group GeH, led by its Ge, along the outward normal.", "series": "Other records change the material, its ending, the modifier, its coverage, the kicked atoms or the angle.", "method": "Born–Oppenheimer molecular dynamics in plane-wave PAW DFT, with r²SCAN in VASP, a cutoff of 400 eV and no dipole correction. It has a shifted 2×2 mesh, Gaussian smearing of 0.08 eV, whose free energy it follows, and the PAW files Ge, H and O.", "search": "The kicked atoms are given one common velocity, and the rest start still, at 0 K. Velocity Verlet moves them on VASP's forces, with no thermostat and a time step that keeps each move under about 0.1 Å. As bonds stretch, the electrons are solved again from spin-polarised starts, and a lower state is taken. A trial near the threshold then goes back to about where that state became the lower. The energy that it still gains is added to the outward motion of the kicked atoms and their ligands. A trial ends once the leading atom has turned back, or has come clear, with whatever it carries, by 2.5 Å more than the covalent radii's sum and at least 4 Å, or by 0.8 Å less once it's over the whole slab and pulled by under 0.2 eV/Å. One that does neither in 1.6 ps or 700 steps, or that nears the slab's next image, counts as not leaving. One that is clear counts as leaving if it has energy to spare. That is its kinetic energy along the normal, less the binding that remains and the numerical drift of the total energy, of which a hot molecule, or one with atoms that weren't kicked, is charged only its rise's share. The binding comes from the slab and the fragment calculated apart, each neutral and as it stands. Kicks are tried until one that takes it off and one that doesn't lie within 6%. That assumes that a stronger kick never does less, which can fail where the atom runs into others or can take them with it. Where that seemed likely, a weaker kick was tried too.", "limits": "This is one site and one direction, and counts only the first flight. What leaves is taken to be neutral, and the electrons stay in their lowest state that was found. Their total spin is free to change, which a real flight may be too quick for, and would then cost more. There are no vibrations, which would spread the threshold, and no spin–orbit coupling, which would lower it for a heavy open-shell atom. It isn't the ion energy at which sputtering begins, since an ion passes on only part of its energy, and that has to be turned outwards.", "check_against_measurements": "Three thresholds in r²SCAN were checked against electron-beam damage. A threshold's largest part is the energy to free an atom, which was checked by 24 elements' cohesive energies, without zero-point or spin–orbit terms. In r²SCAN those are a mean of 0.36 eV (6%) off, and the differences between elements 0.51 eV (25%), of which 94% have the right sign. The three thresholds meet the marks that were set beforehand, but those differences miss theirs, of 20%, so a comparison between elemental solids is rough. Ge's own cohesive energy is 3.89 eV, 0.8% over its sublimation enthalpy at 298 K (CODATA, 1989). Its bonds to other elements weren't checked.", "slab": "Ge₅₆H₂₄O₄, over 128 Å². The slab was cut from the bulk crystal, with 7 atomic layers and an H-capped back. The lowest 2 layers and their H are held. The best arrangements from annealing with the learned potential PET-MAD-S were at most 0.01 eV lower in DFT. Its lattice is r²SCAN+rVV10's, from our DFT code. Its free atoms were relaxed in r²SCAN in VASP, to a largest force of 0.03 eV/Å.", "threshold_in_r²SCAN": {"eV": 8.01, "between_eV": [7.794, 8.223], "found": "as the middle of those two kicks, to within 2.7%", "the_Ge_leaves_just_above_it_as": "GeH", "ratio_to_the_frozen_removal_energy": 1.42, "note": "After a kick of 7.794 eV, GeH turns back, with any bonds to the slab stretched far or broken. It then still has 0.6 eV of sideways motion, and wasn't followed further, so it might bounce off, and a kick under this threshold remove it in the end."}, "the_kicked_atoms": {"about": "In r²SCAN, before the kick. Bonds are judged by distance, up to 1.25 times the covalent radii's sum, but none is counted between a compound's cations, and only one for an H on a non-metal. Bader's charges scatter by about 0.1 e between like atoms, and divide a bond between the host's own atoms unreliably.", "kicked_mass_Da": 73.6, "depth_of_the_Ge_under_the_highest_atom_Å": 2.12, "bonds_to_the_rest_Å": {"Ge–Ge": [2.44, 2.44, 2.51]}, "bonds_within_the_group_Å": {"Ge–H": [1.54]}, "Bader_charges_e": {"the_kicked_Ge": 0.28, "the_whole_group": 0.02, "mean_of_the_atoms_that_hold_it": {"Ge": 0.19}}, "the_slab's_gap_on_these_k_points_eV": 1.43}, "frozen_removal_energy": {"about": "The energy to take the kicked atoms far away with every atom frozen, theirs and the slab's, as single points on the r²SCAN structure. The slab and the free atoms are each neutral, and each the lowest that a few starting spins led to. The other methods start from r²SCAN's electronic states, and only rVV10 has long-range dispersion. Nothing relaxes, so it's more than a desorption energy.", "eV": {"r²SCAN": 5.66, "r²SCAN+rVV10": 5.83, "PBEsol": 5.56, "RPBE": 4.62, "HSE06": 5.83}, "the_methods": "agree that it costs energy", "spread_eV": 1.21, "spread_%_of_r²SCAN's": 21.3, "moments_in_r²SCAN_μB": {"free GeH": 1, "the slab that is left": 0.0}, "note": "A level of the slab's is partly filled, by the smearing or at only some k-points, so its moment isn't an isolated vacancy's."}, "trials_in_r²SCAN": [{"kick_eV": 7.794, "outcome": "the Ge turned back, while still moving fast sideways", "after_fs": 421, "steps_calculated": 378, "highest_rise_of_the_group's_centre_Å": 4.75, "gained_by_changes_of_spin_state_eV": 0.03, "drift_of_the_total_energy_%_of_the_kick": -1.0}, {"kick_eV": 8.223, "outcome": "GeH leaves", "after_fs": 196, "steps_calculated": 174, "highest_rise_of_the_group's_centre_Å": 4.64, "kinetic_energy_along_the_normal_eV": 0.8, "binding_that_remains_eV": 0.16, "spare_eV": 0.65, "gained_by_changes_of_spin_state_eV": 0.02, "drift_of_the_total_energy_%_of_the_kick": -0.3}], "the_slowest_flight_that_left": {"about": "In r²SCAN, after the kick of 8.223 eV. The rise, the kinetic energy and the pull are along the normal, for the centre of mass of the kicked atoms with any ligands that hung on them, less any that have broken away. Their moment is that within the PAW spheres, which hold only part of it.", "columns": ["fs", "rise_Å", "kinetic_energy_eV", "the_cell's_potential_energy_eV", "pull_back_eV_per_Å", "moment_μB"], "rows": [[11.8, 0.54, 7.32, 0.89, 3.08, 0.0], [23.8, 1.03, 5.49, 2.6, 4.07, 0.0], [38.8, 1.54, 3.59, 4.21, 2.66, 0.31], [55.3, 2.01, 2.7, 4.89, 1.27, 0.35], [75.67, 2.52, 2.11, 4.84, 1.31, 0.09], [98.26, 3.01, 1.53, 5.42, 0.75, 0.21], [124.71, 3.51, 1.19, 5.56, 0.86, 0.22], [154.81, 4.0, 0.97, 6.12, 0.13, 0.33], [187.88, 4.51, 0.83, 6.09, 0.32, 0.32]], "hardest_pull_eV_per_Å": 4.08, "at_a_rise_of_Å": 1.09, "as_GeH_comes_clear": {"angle_from_the_normal_deg": 29, "kinetic_energy_of_its_sideways_motion_eV": 0.24, "kinetic_energy_of_its_rotation_and_vibration_eV": 0.41, "kinetic_energy_of_the_slab_eV": 0.59, "largest_move_of_an_atom_of_the_slab_Å": 1.8}}, "tests_of_the_method": {"The frozen removal energy in r²SCAN on a Γ-centred 3×3 mesh": {"eV": 5.68, "difference_eV": 0.02, "difference_%": 0.4}}, "structure": {"about": "In Å, with atoms counted from 0.", "cell": [[11.313, 0.0, 0.0], [0.0, 11.313, 0.0], [0.0, 0.0, 25.4]], "symbols": ["Ge", "Ge", "Ge", "Ge", "Ge", "Ge", "Ge", "Ge", "Ge", "Ge", "Ge", "Ge", "Ge", "Ge", "Ge", "Ge", "Ge", "Ge", "Ge", "Ge", "Ge", "Ge", "Ge", "Ge", "Ge", "Ge", "Ge", "Ge", "Ge", "Ge", "Ge", "Ge", "Ge", "Ge", "Ge", "Ge", "Ge", "Ge", "Ge", "Ge", "Ge", "Ge", "Ge", "Ge", "Ge", "Ge", "Ge", "Ge", "Ge", "Ge", "Ge", "Ge", "Ge", "Ge", "Ge", "Ge", "H", "H", "H", "H", "H", "H", "H", "H", "H", "H", "H", "H", "H", "H", "H", "H", "O", "H", "O", "H", "H", "H", "H", "H", "O", "H", "O", "H"], "positions": [[8.485, 5.657, 2.94], [0.0, 8.485, 2.94], [8.485, 0.0, 2.94], [0.0, 2.828, 2.94], [2.828, 5.657, 2.94], [5.657, 8.485, 2.94], [2.828, 0.0, 2.94], [5.657, 2.828, 2.94], [9.899, 4.243, 4.354], [1.414, 7.071, 4.354], [9.899, 9.899, 4.354], [1.414, 1.414, 4.354], [4.243, 4.243, 4.354], [7.071, 7.071, 4.354], [4.243, 9.899, 4.354], [7.071, 1.414, 4.354], [0.019, 5.635, 5.759], [2.85, 8.466, 5.759], [11.292, 0.022, 5.76], [2.806, 2.85, 5.76], [5.635, 5.679, 5.76], [8.463, 8.507, 5.76], [5.676, 11.292, 5.759], [8.507, 2.809, 5.759], [1.41, 4.24, 7.249], [4.241, 7.071, 7.249], [1.418, 9.904, 7.091], [4.243, 1.414, 7.091], [7.075, 4.247, 7.091], [9.899, 7.072, 7.091], [7.067, 9.897, 7.249], [9.898, 1.414, 7.249], [2.824, 5.657, 8.702], [5.652, 8.485, 8.709], [2.836, -0.001, 8.467], [5.672, 2.819, 8.453], [8.493, 5.655, 8.467], [0.015, 8.476, 8.454], [8.481, 0.0, 8.701], [11.309, 2.828, 8.709], [4.319, 4.17, 9.985], [7.14, 7.003, 10.014], [4.171, 9.968, 10.02], [7.003, 1.481, 10.016], [9.828, 4.311, 10.02], [1.346, 7.138, 10.017], [9.976, 9.827, 9.985], [1.484, 1.347, 10.014], [6.197, 5.115, 11.242], [9.041, 7.956, 11.238], [5.148, 0.509, 11.278], [7.972, 3.336, 11.28], [10.804, 6.166, 11.278], [2.316, 8.993, 11.28], [0.54, 10.772, 11.243], [3.385, 2.299, 11.239], [7.639, 4.81, 2.005], [9.335, 6.507, 2.012], [0.85, 9.335, 2.012], [10.467, 7.639, 2.005], [7.637, 10.466, 2.005], [9.329, 0.845, 2.0], [10.466, 1.981, 2.005], [0.845, 3.673, 2.0], [1.98, 4.81, 2.005], [3.673, 6.502, 2.0], [4.809, 7.638, 2.005], [6.502, 9.33, 2.0], [1.982, 10.467, 2.005], [3.678, 0.85, 2.012], [4.81, 1.982, 2.005], [6.507, 3.678, 2.011], [5.776, 5.683, 12.914], [5.141, 5.081, 13.329], [8.683, 8.586, 12.905], [8.098, 7.984, 13.388], [5.513, 0.15, 12.733], [8.336, 2.971, 12.733], [11.169, 5.808, 12.734], [2.679, 8.628, 12.734], [0.12, 0.027, 12.914], [10.795, 10.741, 13.328], [3.029, 2.931, 12.906], [2.452, 2.327, 13.394]], "held_atoms": [0, 1, 2, 3, 4, 5, 6, 7, 8, 9, 10, 11, 12, 13, 14, 15, 56, 57, 58, 59, 60, 61, 62, 63, 64, 65, 66, 67, 68, 69, 70, 71], "kicked_atoms": [50, 76], "direction_of_the_kick": [0, 0, 1], "moves_of_over_0.2_Å_by_the_end_of_the_trial_at_8.223_eV": {"Ge 28": [-0.04, -0.13, 0.15], "Ge 32": [0.11, -0.14, 0.17], "Ge 34": [0.16, 0.05, 0.24], "Ge 35": [-0.03, -0.18, 0.27], "Ge 39": [0.13, -0.1, 0.15], "Ge 40": [-0.13, -0.31, 0.27], "Ge 42": [0.38, 0.26, 0.29], "Ge 43": [-0.29, -0.4, 0.33], "Ge 47": [0.28, 0.13, 0.25], "Ge 50": [-0.54, 0.6, 4.66], "Ge 51": [-0.13, -0.17, 0.12], "Ge 53": [0.18, 0.13, 0.11], "Ge 55": [-0.3, 0.29, 1.0], "H 73": [-0.17, 0.93, -0.25], "H 76": [-2.4, 1.6, 2.89], "O 80": [-0.17, -0.14, 0.04], "H 81": [-0.26, -0.13, -0.14], "O 82": [-1.09, 1.06, -0.3], "H 83": [-0.94, 1.53, 0.07]}}, "run_times": ["r²SCAN relaxation in VASP (84 atoms): 548 s on 32 vCPUs (AMD EPYC).", "single point in VASP (r²SCAN), 5 runs (82 to 84 atoms): 108 to 457 s each on 32 vCPUs (AMD EPYC, Intel Xeon).", "single points of a free atom or molecule in VASP, in several spin states (r²SCAN), 2 runs (2 atoms): 50 to 57 s each on 16 vCPUs (AMD EPYC).", "a leg of a r²SCAN trajectory in VASP, 14 runs (84 atoms): 831 to 5,413 s each on 32 vCPUs (AMD EPYC, Intel Xeon).", "single points in VASP (r²SCAN, r²SCAN+rVV10, PBEsol, RPBE), 2 runs (82 to 84 atoms): 203 to 943 s each on 32 vCPUs (AMD EPYC, Intel Xeon).", "single points of a free atom or molecule in VASP, in several spin states (r²SCAN, r²SCAN+rVV10, PBEsol, RPBE) (2 atoms): 99 s on 16 vCPUs (AMD EPYC).", "r²SCAN single point in VASP, with Bader's charges by critic2 (84 atoms): 173 s on 32 vCPUs (AMD EPYC).", "single points in VASP (r²SCAN, HSE06), 2 runs (82 to 84 atoms): 1,335 to 3,393 s each on 32 vCPUs (Intel Xeon).", "single points of a free atom or molecule in VASP, in several spin states (r²SCAN, HSE06) (2 atoms): 100 s on 16 vCPUs (AMD EPYC)."]}